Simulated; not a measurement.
{"formula": "LaRhPdGa2", "space_group": "I-4m2", "property": "Bader charges", "method": {"name": "r²SCAN, with Bader's analysis of the density", "program": "our DFT code", "known_error": "In our tests on over 100 crystals, our DFT code's and VASP's mean charges of an element differed by 0.01 e in the median, and by about 0.3 e at most, in perchlorates, where our DFT code's match a calculation with all the electrons."}, "notes": ["A Bader charge is not an oxidation state: in a salt it's usually smaller, and in an alloy it also counts how the atoms share the space.", "Our own script averages the atoms' charges, and gives any maximum of the density on a bond between two like atoms of a non-metal or metalloid to those atoms.", "Electrons between the atoms, as in an electride, count as an atom's unless the density has a maximum there."], "structure": {"cell": {"a": 4.244, "c": 10.609}, "sites": [["La", "2a", 0, 0, 0], ["Rh", "2c", 0, 0.5, 0.25], ["Pd", "2d", 0, 0.5, 0.75], ["Ga", "4e", 0, 0, 0.3734]], "relaxed_in": "r²SCAN", "starting_structure": "a calculated one from the Alexandria database"}, "values": {"mean_charges_e": {"La": 1.57, "Rh": -0.8, "Pd": -0.75, "Ga": -0.01}, "mean_basin_volumes_Å3": {"La": 22.0, "Rh": 20.6, "Pd": 20.0, "Ga": 16.5}}, "ground_state": {"method": "r²SCAN", "program": "our DFT code", "energy_above_hull_meV_per_atom": 41, "magnetic_order": "none"}, "notes_on_the_results": {"notes": ["The remaining notes are on the crystal's structure and ground state.", "The crystal lies 41 meV per atom above another structure of this formula, one from OQMD in space group P4/nmm."]}, "run_times": {"this_property": ["Our DFT code, r²SCAN single point with Bader charges (5 atoms, 864 k-points): 36 s on 4 vCPUs (Intel Xeon)."]}}